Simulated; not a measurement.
{"kind": "a ferroelectric domain wall's energy and its barrier to moving", "material": "ZnO", "phase": "wurtzite (P6₃mc), whose non-polar parent has flat hexagonal layers. That phase is assumed, and needn't be the stable one, nor switch in practice", "condition": "a bulk crystal strained across its polar axis, by +1% in both directions, with c relaxed, as in a film", "wall": "180° wall on (21-30), an IDB* with a kink every 2½ cells, whose step moves those kinks", "method": "Plane-wave PAW DFT at 0 K, with no applied field and no zero-point energy, in our DFT code, whose builds are named with the runs below. The main method is r²SCAN+rVV10, on whose forces the structures were relaxed. The periodic cell has 108 sites and two walls, and is 29 Å long. Its first two vectors are the single domain's, and its third was free, under that domain's own stress, so that the energies are enthalpies. The two domains were joined at a plane and relaxed, from 3 starts. The learned potential PET-MAD then relaxed 15 shaken or shifted copies of one wall, and DFT tried 1 of the other forms that it found. The step is a climbing elastic band of 7 images, on which one wall moves by 1.07 Å to its next like place, everywhere at once. PET-MAD relaxed 4 starting paths, and DFT 2 of them, with steps that the potential proposed. All that was done again in r²SCAN and PBEsol, each from its own relaxed crystal. The values in LDA and HSE06 are single points on the main method's structures, stretched to each one's own lattice, which tend to agree better than separate relaxations would. Our DFT code's energies are on a 4×2×1 k-mesh through Γ, where the relaxations had it shifted, at a cutoff of 540 eV (510 in HSE06). Its search for lower electronic states was on for each of those points, which were closed shells, without spin. A real wall moves far more easily, by small nuclei and with the help of heat.", "numerical_checks": "In a few early wurtzites and PbTiO₃, VASP's wall energies and barriers on the same structures lay within 3% of these. In 19 walls a search three times as wide changed no energy by over 0.1%, and lowered no barrier by over 3.4 mJ/m² (7%). In short cells of 17 wurtzites and PbTiO₃ the RPA's wall energies lay 3 to 14% over r²SCAN's, and its barriers within 9%. In AgI, CuI and CuBr its energies were 25 to 290% higher, and its barriers up to 41%. In nine fluorites its energies lay within 3%, but for the Pbca wall's, which were about 10 mJ/m² (35 to 71%) lower, and its barriers were up to 54% higher. In longer cells GaN's values moved by under 1%, and the energy and barrier of PbTiO₃'s 90° wall by 1.5 and 11%.", "series": ["The 180° wall on (21-30), an IDB* with a kink every 2½ cells, whose step moves those kinks, in bulk ZnO that is strained across its polar axis, changing the biaxial strain"], "lab_check": "No measured barrier or binding energy was found, nor any directly measured wall energy, so those are unchecked. The main method met five of six marks on walls' structure and gap, which were set beforehand. At GaN's (10-10) wall one domain's Ga layers lie 7.5 pm along c from the other's N layers, against a measured 8 ± 1 (7% less), and the wall expands by 4.7 pm, against 0 ± 4, which is the miss (1.7% of the planes' spacing; Labat et al., doi:10.1021/acsnano.5b03857). That plane is lower than (11-20), as is seen. The gap there is unchanged within 0.4%, where luminescence suggests a fall of 0.55% (arXiv:1607.04036). That met its mark only barely, so small changes of a gap shouldn't be trusted. In GaN with 31% Sc, the steps between facing columns are 2% larger for the metals, and 15% smaller for N, than those imaged in a film that its authors modelled at that share (arXiv:2312.08645).", "wall_energy_mJ_per_m2": {"r²SCAN+rVV10": 193.3, "r²SCAN": 176.0, "PBEsol": 170.0, "LDA": 197.3, "HSE06": 154.4}, "barrier_to_one_step_mJ_per_m2": {"r²SCAN+rVV10": 76.2, "r²SCAN": 75.7, "PBEsol": 75.2, "LDA": 83.2, "HSE06": 76.2}, "agreement": "The methods agree on the sign of the wall's energy, and span 22% of the largest value. The methods agree on the sign of the barrier, and span 10% of the largest value.", "frame": "The wall lies in the xy plane, with the domain A above it and B below, and a step moves it upwards, so that B grows. From the non-polar parent, A's cations are shifted against its anions towards +x, and B's towards −x, and at a 90° wall both towards +z as well. A row is a line of atoms along x.", "in_r²SCAN+rVV10": {"single_domain": {"lattice_Å": {"a": 3.258, "c": 5.139}, "tensile_stress_GPa": {"a": 2.2, "c": 0.0}, "change_of_polarisation_as_the_wall_passes_by_Berry_phases_µC_per_cm2": 161.4}, "expansion_across_the_wall_pm": 7, "offset_of_A's_cation_lattice_from_B's_along_x_and_y_pm": [66, 0], "rows_across_the_wall": {"columns": "element, height above the wall (Å), shift along x (Å) from the middle of its three anions in the basal plane and the two along c", "rows": ["Zn -6.8 -0.590", "Zn -6.0 -0.590", "Zn -5.7 -0.590", "Zn -5.0 -0.589", "Zn -4.6 -0.592", "Zn -3.9 -0.591", "Zn -3.6 -0.593", "Zn -2.8 -0.584", "Zn -2.5 -0.585", "Zn -1.8 -0.577", "Zn -1.4 -0.447", "Zn -0.7 -0.438", "Zn -0.4 -0.439", "Zn 0.4 0.438", "Zn 0.7 0.438", "Zn 1.4 0.446", "Zn 1.8 0.577", "Zn 2.5 0.585", "Zn 2.8 0.584", "Zn 3.6 0.593", "Zn 3.9 0.591", "Zn 4.6 0.592", "Zn 5.0 0.589", "Zn 5.7 0.590", "Zn 6.0 0.590", "Zn 6.8 0.590", "Zn 7.1 0.590"]}, "bonds_and_charges": {"about": "An ion's neighbours are the counter-ions within 1.27 times the mean of its three shortest bonds.", "in_a_domain": {"Zn": {"ions_by_number_of_neighbours": {"4": 2}, "shortest_mean_longest_bond_Å": [1.971, 1.974, 1.98], "least_and_most_Bader_charge": [1.29, 1.29]}, "O": {"least_and_most_Bader_charge": [-1.29, -1.29]}}, "within_2.9_Å_of_the_wall": {"Zn": {"ions_by_number_of_neighbours": {"4": 12}, "shortest_mean_longest_bond_Å": [1.94, 1.973, 2.037], "least_and_most_Bader_charge": [1.29, 1.29]}, "O": {"least_and_most_Bader_charge": [-1.3, -1.29]}}, "the_same_at_the_top_of_the_step": {"Zn": {"ions_by_number_of_neighbours": {"4": 11}, "shortest_mean_longest_bond_Å": [1.925, 1.981, 2.423], "least_and_most_Bader_charge": [1.28, 1.3]}, "O": {"least_and_most_Bader_charge": [-1.3, -1.29]}}}, "step": {"wall's_area_in_the_cell_Å2": 44.3, "images'_energies_meV": [0, 211, 175, 77, 14, 0, 1, 1, 0], "share_of_the_step's_dipole_by_formal_charges": [0.0, 0.64, 0.75, 0.87, 0.95, 0.99, 1.0, 0.99, 1.0], "furthest_move": "Zn, by 0.58 Å"}}, "in_r²SCAN": {"lattice_Å": {"a": 3.268, "c": 5.156}, "tensile_stress_GPa": {"a": 2.2, "c": 0.0}, "change_of_polarisation_as_the_wall_passes_by_Berry_phases_µC_per_cm2": 160.7}, "in_PBEsol": {"lattice_Å": {"a": 3.262, "c": 5.159}, "tensile_stress_GPa": {"a": 2.1, "c": 0.0}, "change_of_polarisation_as_the_wall_passes_by_Berry_phases_µC_per_cm2": 162.2}, "band_edges": {"about": "On the k-mesh, with the potentials lined up in the middles of the domains.", "r²SCAN+rVV10": {"gap_of_a_single_domain_eV": 1.222, "gap_of_the_cell_with_walls_eV": 1.217, "shifts_of_its_valence_and_conduction_edges_eV": [0.03, 0.02]}, "HSE06": {"gap_of_a_single_domain_eV": 2.524, "gap_of_the_cell_with_walls_eV": 2.527, "shifts_of_its_valence_and_conduction_edges_eV": [0.02, 0.02]}}, "structure_in_r²SCAN+rVV10": {"about": "The atoms within 5.5 Å of the plane where the domains were joined, in Å.", "cell": [[5.139, 0.0, 0.0], [0.0, 8.62, 0.0], [0.0, 3.072, 28.935]], "atoms": ["Zn -0.330 0.001 -5.006", "O 2.829 -0.001 -5.008", "Zn 2.237 1.847 -4.661", "O 0.259 1.850 -4.656", "Zn -0.332 5.545 -3.946", "O 2.829 5.540 -3.946", "Zn 2.237 7.384 -3.591", "O 0.259 7.389 -3.585", "Zn -0.327 2.464 -2.873", "O 2.832 2.465 -2.884", "Zn 2.242 4.309 -2.519", "O 0.262 4.311 -2.524", "Zn -0.323 8.010 -1.799", "O 2.834 8.001 -1.811", "Zn 2.275 1.224 -1.484", "O 0.241 1.231 -1.467", "Zn -0.290 4.951 -0.760", "O 2.813 4.933 -0.754", "Zn 2.281 6.764 -0.399", "O 0.244 6.779 -0.387", "Zn 0.284 1.856 0.402", "O 2.321 1.841 0.390", "Zn 2.854 3.669 0.761", "O -0.248 3.688 0.756", "Zn 0.289 7.396 1.487", "O 2.323 7.389 1.471", "Zn 2.887 0.610 1.802", "O -0.269 0.619 1.815", "Zn 0.323 4.312 2.520", "O 2.303 4.309 2.525", "Zn 2.891 6.156 2.877", "O -0.267 6.155 2.887", "Zn 0.328 1.236 3.594", "O 2.306 1.231 3.588", "Zn 2.896 3.075 3.947", "O -0.264 3.081 3.947", "Zn 0.328 6.773 4.665", "O 2.306 6.770 4.659", "Zn 2.895 8.619 5.009", "O -0.264 8.620 5.012"]}, "run_times": ["r²SCAN+rVV10 relaxation of the unit cell in our DFT code, with starts or steps proposed by the learned potential PET-MAD, and its Berry phases, 2 runs (4 atoms): 22 s each on 8 vCPUs (AMD EPYC).", "r²SCAN+rVV10 relaxations and elastic bands of a clean wall in our DFT code, with starts or steps proposed by the learned potential PET-MAD (108 atoms): 2,162 s on 8 vCPUs (AMD EPYC).", "r²SCAN+rVV10 single points in our DFT code, with a search for lower electronic states (108 atoms): 118 s on 8 vCPUs (AMD EPYC).", "LDA relaxation of the unit cell in our DFT code, with starts or steps proposed by the learned potential PET-MAD, and its Berry phases, 2 runs (4 atoms): 22 to 29 s each on 8 vCPUs (AMD EPYC).", "LDA single points in our DFT code, with a search for lower electronic states (108 atoms): 80 s on 8 vCPUs (AMD EPYC).", "HSE06 relaxation of the unit cell in our DFT code, with starts or steps proposed by the learned potential PET-MAD, 2 runs (4 atoms): 25 to 34 s each on 8 vCPUs (AMD EPYC).", "HSE06 single points in our DFT code, with a search for lower electronic states (108 atoms): 47 s on one H100.", "r²SCAN relaxation of the unit cell in our DFT code, with starts or steps proposed by the learned potential PET-MAD, and its Berry phases, 2 runs (4 atoms): 21 to 23 s each on 8 vCPUs (AMD EPYC).", "r²SCAN relaxations and elastic bands of a clean wall in our DFT code, with starts or steps proposed by the learned potential PET-MAD (108 atoms): 1,822 s on 8 vCPUs (AMD EPYC).", "r²SCAN single points in our DFT code, with a search for lower electronic states (108 atoms): 123 s on 8 vCPUs (AMD EPYC).", "PBEsol relaxation of the unit cell in our DFT code, with starts or steps proposed by the learned potential PET-MAD, and its Berry phases, 2 runs (4 atoms): 19 to 26 s each on 8 vCPUs (AMD EPYC).", "PBEsol relaxations and elastic bands of a clean wall in our DFT code, with starts or steps proposed by the learned potential PET-MAD (108 atoms): 1,513 s on 8 vCPUs (AMD EPYC).", "PBEsol single points in our DFT code, with a search for lower electronic states (108 atoms): 83 s on 8 vCPUs (AMD EPYC)."]}